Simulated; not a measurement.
{"formula": "Ta3Ru", "space_group": "Pm-3n", "property": "relaxed structure and formation energy", "method": {"name": "r²SCAN", "program": "dft", "known_error": "On alloys and other crystals with few anions or none in our tests, it missed measured formation enthalpies by 0.05 eV per atom and volumes by 1.5% on average. Its competing phases and elements may have used any of our builds. Put on one zero, their energies agreed within 0.13 meV per atom in nine of ten, but about one magnetic run in fifty ended in another state."}, "notes": ["A learned potential took the relaxation's first steps, and DFT finished it. No distortion of lower symmetry was looked for, except any that an order of spins or orbitals brings, so the crystal may be unstable against one.", "The values with spin–orbit coupling rest on a further run, with no atom moved. All the others leave it out.", "The hull is built from a list of measured and predicted phases of these elements, in the same method. Most of those were relaxed by a learned potential and then loosely by DFT, which in a few left the potential's cell as it was.", "In our tests the cohesive energies of 22 transition metals missed by 0.4 eV per atom on average, and a compound carries its elements' errors in proportion.", "The states at the Fermi level are averaged over about 0.1 eV.", "The formation energy is relative to bcc Ta and hcp Ru."], "values": {"formation_energy_eV_per_atom": -0.298, "energy_above_hull_meV_per_atom": 15, "cohesive_energy_eV_per_atom": 7.84, "band_gap_eV": 0.0, "states_at_fermi_level_per_eV_per_atom": 0.64, "unenhanced_sommerfeld_coefficient_mJ_per_K2_per_mol_of_atoms": 1.51, "density_g_per_cm3": 15.8, "volume_Å3_per_atom": 16.92, "magnetic_order": "none", "formation_energy_with_spin_orbit_eV_per_atom": -0.302, "band_gap_with_spin_orbit_eV": 0.0, "states_at_fermi_level_with_spin_orbit_per_eV_per_atom": 0.66, "dimensions_of_bonding": 3, "is_polar": false, "nearest_neighbours_Å": {"Ta–Ta": 2.57, "Ta–Ru": 2.87}, "neighbours": {"Ta": "10 Ta (2 at 2.57 and 8 at 3.14 Å) and 4 Ru at 2.87 Å", "Ru": "12 Ta at 2.87 Å [icosahedron]"}, "lowest_mixture_of_other_formulas": [{"formula": "Ta4Ru", "space_group": "I4/m", "share_of_atoms": 0.625, "formation_energy_eV_per_atom": -0.255, "structure_is_from": "Alexandria"}, {"formula": "Ta2Ru", "space_group": "I4/mmm", "share_of_atoms": 0.375, "formation_energy_eV_per_atom": -0.337, "structure_is_from": "Alexandria"}], "energy_above_that_mixture_meV_per_atom": -13}, "structure": {"cell": {"a": 5.134}, "sites": [["Ta", "6c", 0.25, 0, 0.5], ["Ru", "2a", 0, 0, 0]], "relaxed_in": "r²SCAN", "before_relaxation": {"source": "a calculated one from the Alexandria database", "space_group": "Pm-3n", "cell": {"a": 5.163}, "sites": [["Ta", "6c", 0.25, 0, 0.5], ["Ru", "2a", 0, 0, 0]]}}, "notes_on_the_results": {"notes": ["The crystal lies 15 meV per atom above another structure of this formula, one from Alexandria in space group P4/mmm. That structure has a formation energy of −0.313 eV per atom and 16.8 Å³ per atom, and is listed with 4 atoms in its primitive cell. On its own mesh of k-points, that structure's gap is zero in r²SCAN.", "No lower state came from starting with parallel or opposed spins."]}, "run_times": {"relaxation_and_ground_state": ["The learned potential PET-MAD, first guess at the structure, which DFT may not use (8 atoms): 14 s on 4 vCPUs (AMD EPYC).", "r²SCAN single point, 9 runs: from 6 s (8 atoms, 256 k-points, light settings) to 29 s (16 atoms, 128 k-points, spin-polarised, light settings) on 4 vCPUs (AMD EPYC), summing to 1.8 min.", "r²SCAN relaxation (8 atoms, 250 k-points, 5 steps): 9 s on 4 vCPUs (AMD EPYC).", "r²SCAN single point with band energies (8 atoms, 500 k-points, bands at 78 k-points): 14 s on 4 vCPUs (AMD EPYC).", "r²SCAN single point with density of states (8 atoms, 128 k-points, 1,024-point k-mesh for the density of states): 11 s on 4 vCPUs (AMD EPYC).", "r²SCAN+SOC single point with density of states (8 atoms, 128 k-points, 1,024-point k-mesh for the density of states): 12 s on 16 vCPUs (AMD EPYC).", "Together these used 13 vCPU-minutes."]}}